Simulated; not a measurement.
{"formula": "Mn5Ru6Si", "space_group": "Immm", "property": "Bader charges", "method": {"name": "r²SCAN, with Bader's analysis of the density", "program": "our DFT code", "known_error": "In our tests on over 100 crystals, our DFT code's and VASP's mean charges of an element differed by 0.01 e in the median, and by about 0.3 e at most, in perchlorates, where our DFT code's match a calculation with all the electrons."}, "notes": ["Sites are numbered by element in the order of the structure's list, and are given only where an element's atoms differ by 0.05 e or more.", "A Bader charge is not an oxidation state: in a salt it's usually smaller, and in an alloy it also counts how the atoms share the space.", "Our own script averages the atoms' charges, and gives any maximum of the density on a bond between two like atoms of a non-metal or metalloid to those atoms.", "Electrons between the atoms, as in an electride, count as an atom's unless the density has a maximum there.", "The remaining notes are on the crystal's structure and ground state.", "r²SCAN can give a metal moments that are too large, or that the real one lacks, and can choose the wrong order.", "r²SCAN's large moments on Mn made several metals' volumes over 5% too large in our tests."], "caution": "The crystal's structure or ground state is in some doubt; see the notes after the results.", "values": {"mean_charges_e": {"Mn": 0.7, "Ru": -0.67, "Si": 0.53}, "charges_of_unlike_sites_e": {"Ru1": -0.63, "Ru2": -0.69}, "mean_basin_volumes_Å3": {"Mn": 10.1, "Ru": 16.2, "Si": 10.4}}, "structure": {"cell": {"a": 4.159, "b": 6.112, "c": 12.45}, "sites": [["Mn", "2a", 0, 0, 0], ["Mn", "4i", 0, 0, 0.3246], ["Mn", "4j", 0.5, 0, 0.1615], ["Ru", "4h", 0, 0.229, 0.5], ["Ru", "8l", 0, 0.2617, 0.1633], ["Si", "2d", 0.5, 0, 0.5]], "relaxed_in": "r²SCAN", "starting_structure": "a calculated one from the Alexandria database"}, "ground_state": {"method": "r²SCAN", "program": "our DFT code", "energy_above_hull_meV_per_atom": 4, "magnetic_order": "antiferromagnetic", "kind_of_order_is_decided_in_this_method": false}, "notes_on_the_results": {"notes": ["The remaining notes are on the crystal's structure and ground state.", "The magnetic order is undecided, since the lowest states are too close to rank with confidence.", "Against the structure on which the magnetic orders were first compared, the lowest one's relaxation strains the crystal by up to 2.6% and shifts atoms by up to 0.07 Å."]}, "run_times": {"this_property": ["Our DFT code, r²SCAN single point with Bader charges (24 atoms, 270 k-points, spin-polarised): 70 s on 16 vCPUs (AMD EPYC)."]}}